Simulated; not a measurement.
{"formula": "Sc8Fe2Rh", "space_group": "C2/m", "property": "Bader charges", "method": {"name": "r²SCAN, with Bader's analysis of the density", "program": "our DFT code", "known_error": "In our tests on over 100 crystals, our DFT code's and VASP's mean charges of an element differed by 0.01 e in the median, and by about 0.3 e at most, in perchlorates, where our DFT code's match a calculation with all the electrons."}, "notes": ["Sites are numbered by element in the order of the structure's list, and are given only where an element's atoms differ by 0.05 e or more.", "A Bader charge is not an oxidation state: in a salt it's usually smaller, and in an alloy it also counts how the atoms share the space.", "Our own script averages the atoms' charges, and gives any maximum of the density on a bond between two like atoms of a non-metal or metalloid to those atoms.", "Electrons between the atoms, as in an electride, count as an atom's unless the density has a maximum there.", "The remaining notes are on the crystal's structure and ground state.", "r²SCAN puts the magnetic metals Cr, Fe and Co too low in energy beside many of their compounds, so one that has been made can seem unstable, most of all where that element is among its competing phases.", "r²SCAN can give a metal moments that are too large, or that the real one lacks, and can choose the wrong order."], "values": {"mean_charges_e": {"Sc": 1.13, "Fe": -2.96, "Rh": -3.14}, "charges_of_unlike_sites_e": {"Sc1": 1.22, "Sc2": 1.2, "Sc3": 1.06}, "mean_basin_volumes_Å3": {"Sc": 14.8, "Fe": 34.1, "Rh": 39.0}}, "structure": {"cell": {"a": 7.854, "b": 11.695, "c": 5.188, "beta": 108.54}, "sites": [["Sc", "4g", 0, 0.2167, 0], ["Sc", "4i", 0.3627, 0, 0.1867], ["Sc", "8j", 0.2022, 0.131, 0.5995], ["Fe", "4h", 0, 0.3134, 0.5], ["Rh", "2a", 0, 0, 0]], "relaxed_in": "r²SCAN", "starting_structure": "a calculated one from the Alexandria database"}, "ground_state": {"method": "r²SCAN", "program": "our DFT code", "energy_above_hull_meV_per_atom": 154, "magnetic_order": "antiferromagnetic"}, "run_times": {"this_property": ["Our DFT code, r²SCAN single point with Bader charges (22 atoms, 245 k-points, spin-polarised): 2.0 min on 16 vCPUs (AMD EPYC)."]}}